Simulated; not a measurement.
{"formula": "Sc2C", "space_group": "P6_3/mmc", "property": "electric field gradients and quadrupole couplings", "method": {"name": "r²SCAN", "program": "dft", "known_error": "In our tests on 74 crystals, none a known magnet or with a U, 83 quadrupole couplings lay typically 10% from the measured ones, but small ones can be far off, and in four salts with nearly degenerate d orbitals Fe's Mössbauer splittings were mostly 1.6 to 3 times too large."}, "notes": ["The gradients are for atoms at rest. Vzz is the tensor's principal value of largest size. A coupling is the size of eQVzz/h, for the isotope's tabulated quadrupole moment Q (Stone, IAEA, INDC(NDS)-0833, 2021).", "The gradients are those of the magnetic state, whose order, uneven filling of the orbitals or slight distortion can give a site a gradient or an asymmetry that the structure's symmetry forbids. Where it makes a site's atoms differ, the largest is given. An NQR line leaves out the hyperfine field of that order, which would split it."], "caution": "Some of these results are doubtful; see the notes after them.", "values": {"sites": {"Sc": {"Vzz_1e21_V_per_m2": 1.3, "asymmetry": 0.0, "Vzz_axis": "along c", "isotope": "45Sc", "quadrupole_coupling_size_MHz": 6.93, "highest_NQR_line_MHz": 1.49}, "C": {"Vzz_1e21_V_per_m2": 0.53, "asymmetry": 0.0}}}, "structure": {"cell": {"a": 3.308, "c": 11.415}, "sites": [["Sc", "4f", "1/3", "2/3", 0.1077], ["C", "2a", 0, 0, 0]], "relaxed_in": "r²SCAN", "starting_structure": "a calculated one from the Alexandria database"}, "ground_state": {"method": "r²SCAN", "program": "dft", "energy_above_hull_meV_per_atom": 46, "magnetic_order": "ferromagnetic", "kind_of_order_is_decided_in_this_method": false}, "notes_on_the_results": {"notes": ["At C, a coarser mesh of k-points may change the gradient by up to a quarter, or by 0.04 × 10²¹ V/m² where it is small.", "The remaining notes are on the crystal's structure and ground state.", "The crystal lies 46 meV per atom above another structure of this formula, one built by analogy with a form of Lu₂C, in space group R-3m.", "The magnetic order is undecided, since the lowest states are too close to rank with confidence. DFT often gives a metal weak moments that the real one lacks, so this one's may not be real."]}, "run_times": {"this_property": ["r²SCAN single point with electric field gradients, 2 runs (6 atoms, spin-polarised): 15 s (2,166 k-points) and 35 s (5,000 k-points) on 16 vCPUs (AMD EPYC)."]}}